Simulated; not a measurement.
{"formula": "YScBrCl2", "space_group": "C2/m", "property": "spin–orbit splittings at the band edges", "method": {"name": "r²SCAN with spin–orbit coupling", "program": "dft", "known_error": "In our tests on 11 semiconductors with no atom heavier than tellurium, r²SCAN's split-off energies were typically 5% under the measured ones (in Carrier and Wei, arXiv:cond-mat/0403409), while its gaps are usually too narrow, and its spin splittings have had only one test against measurement (Sakano et al., arXiv:1205.3005)."}, "notes": ["The bands, and so the gap, were made self-consistent with spin–orbit coupling, with no atom moved.", "The crystal has an inversion, which with time reversal keeps every level twofold, so no band's spins are split.", "Coordinates of k are in the reciprocal axes of the conventional cell."], "caution": "The crystal's structure or ground state is in some doubt; see the notes after the results.", "values": {"r²SCAN_gap_without_the_coupling_eV": 0.79, "r²SCAN_gap_with_the_coupling_eV": 0.79, "valence_top_at": "near k = (0, 0.22, 0)", "conduction_bottom_at": "near k = (0, 0.43, 0)", "valence_spin_splitting_meV": 0, "valence_spin_splitting_coefficient_α_eV_Å": 0, "conduction_spin_splitting_meV": 0, "conduction_spin_splitting_coefficient_α_eV_Å": 0}, "structure": {"cell": {"a": 16.312, "b": 3.669, "c": 10.767, "beta": 123.52}, "sites": [["Y", "4i", 0.1371, 0, 0.2861], ["Sc", "4i", 0.4237, 0, 0.0376], ["Br", "4i", 0.2271, 0, 0.1263], ["Cl", "4i", 0.0433, 0, 0.7655], ["Cl", "4i", 0.3396, 0, 0.502]], "relaxed_in": "r²SCAN+rVV10", "starting_structure": "a calculated one from the Open Quantum Materials Database"}, "ground_state": {"method": "r²SCAN+rVV10", "program": "dft", "energy_above_hull_meV_per_atom": 20, "magnetic_order": "none"}, "notes_on_the_results": {"notes": ["Without the coupling, neither edge is a threefold level that lies clear of the other bands, so no split-off energy is given.", "The remaining notes are on the crystal's structure and ground state.", "At its size, the gap in r²SCAN+rVV10 is typically 20 to 40% too narrow, by our tests, and can be under half the real one."]}, "run_times": {"this_property": ["r²SCAN single point, 2 runs (10 atoms): 5 s (40 k-points) and 17 s (160 k-points) on 4 vCPUs.", "r²SCAN single point with band energies (10 atoms, 96 k-points, bands at 131 k-points): 11 s on 16 vCPUs (Intel Xeon).", "r²SCAN single point with band energies (10 atoms, 96 k-points, bands at 19 k-points): 16 s on 4 vCPUs (Intel Xeon).", "r²SCAN+SOC single point with band energies (10 atoms, 60 k-points, with a search for the band edges over many further k-points): 19 s on 16 vCPUs (Intel Xeon).", "Together these used 11 vCPU-minutes."]}}